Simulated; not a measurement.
{"formula": "SrMg2In3", "space_group": "P6_3/mmc", "property": "relaxed structure and formation energy", "method": {"name": "r²SCAN", "program": "dft", "known_error": "On alloys and other crystals with few anions or none in our tests, it missed measured formation enthalpies by 0.05 eV per atom and volumes by 1.5% on average. Its competing phases and elements may have used any of our builds. Put on one zero, their energies agreed within 0.13 meV per atom in nine of ten, but about one magnetic run in fifty ended in another state."}, "notes": ["DFT took every step of the relaxation. No distortion of lower symmetry was looked for, except any that an order of spins or orbitals brings, so the crystal may be unstable against one.", "The hull is built from a list of measured and predicted phases of these elements, in the same method. Most of those were relaxed by a learned potential and then loosely by DFT, which in a few left the potential's cell as it was.", "The states at the Fermi level are averaged over about 0.1 eV.", "A label such as In1 counts that element's sites, in the structure's order.", "The formation energy is relative to fcc Sr (ferromagnetic in r²SCAN, unlike the real metal; the moments lower that metal by about 8 meV per Sr atom), hcp Mg and tetragonal In.", "Our list of phases has no other structure of this formula, so none was compared."], "caution": "Some of these results are doubtful; see the notes after them.", "values": {"formation_energy_eV_per_atom": -0.269, "energy_above_hull_meV_per_atom": 108, "cohesive_energy_eV_per_atom": 2.34, "band_gap_eV": 0.0, "states_at_fermi_level_per_eV_per_atom": 0.48, "unenhanced_sommerfeld_coefficient_mJ_per_K2_per_mol_of_atoms": 1.13, "density_g_per_cm3": 4.97, "volume_Å3_per_atom": 26.79, "magnetic_order": "none", "dimensions_of_bonding": 3, "is_polar": false, "nearest_neighbours_Å": {"Mg–In": 3.05, "Sr–In": 3.38}, "neighbours": {"Sr": "8 In (6 at 3.38 and 2 at 3.50 Å) and 6 Mg at 3.76 Å", "Mg": "7 In (3 at 3.05, 1 at 3.10 and 3 at 3.21 Å) and 3 Sr at 3.76 Å", "In1": "6 Mg at 3.21 Å, 2 Sr at 3.50 Å and 6 In at 3.53 Å", "In2": "4 Mg (3 at 3.05 and 1 at 3.10 Å), 4 In (1 at 3.19 and 3 at 3.53 Å) and 3 Sr at 3.38 Å"}, "shortest_distances_of_other_pairs_Å": {"Mg–Mg": 3.83}, "lowest_mixture_of_other_formulas": [{"formula": "SrMgIn3", "space_group": "I-4m2", "share_of_atoms": 0.417, "formation_energy_eV_per_atom": -0.444, "structure_is_from": "the Materials Project"}, {"formula": "Mg3In", "space_group": "Pm-3m", "share_of_atoms": 0.333, "formation_energy_eV_per_atom": -0.111, "structure_is_from": "the Materials Project"}, {"formula": "SrIn2", "space_group": "P6_3/mmc", "share_of_atoms": 0.25, "formation_energy_eV_per_atom": -0.621, "structure_is_from": "the Materials Project"}], "energy_above_that_mixture_meV_per_atom": 108, "lower_form_from_a_second_start": {"space_group": "P6_3/mmc", "cell": {"a": 4.983, "c": 15.246}, "sites": [["Sr", "2b", 0, 0, 0.25], ["Mg", "4f", "1/3", "2/3", 0.0785], ["In", "2a", 0, 0, 0], ["In", "4f", "1/3", "2/3", 0.6283]]}}, "structure": {"cell": {"a": 5.152, "c": 13.984}, "sites": [["Sr", "2b", 0, 0, 0.25], ["Mg", "4f", "1/3", "2/3", 0.0861], ["In", "2a", 0, 0, 0], ["In", "4f", "1/3", "2/3", 0.6359]], "relaxed_in": "r²SCAN", "before_relaxation": {"source": "a calculated one from the Alexandria database", "space_group": "P6_3/mmc", "cell": {"a": 5.226, "c": 13.811}, "sites": [["Sr", "2b", 0, 0, 0.25], ["Mg", "4f", "1/3", "2/3", 0.0914], ["In", "2a", 0, 0, 0], ["In", "4f", "1/3", "2/3", 0.6361]]}}, "notes_on_the_results": {"notes": ["Started from a learned potential's guess instead, DFT relaxes the crystal into another form, with space group P6_3/mmc and 27.32 Å³ per atom, which is 3 meV per atom lower.", "Neighbours in that form: Sr has 8 In (6 at 3.42 and 2 at 3.81 Å) and 6 Mg at 3.89 Å. Mg has 7 In (3 at 2.98, 3 at 3.12 and 1 at 3.15 Å), 3 Mg at 3.74 Å and 3 Sr at 3.89 Å. In1 has 6 Mg at 3.12 Å, 6 In at 3.48 Å and 2 Sr at 3.81 Å. In2 has 4 Mg (3 at 2.98 and 1 at 3.15 Å), 3 Sr at 3.42 Å and 4 In (3 at 3.48 and 1 at 3.71 Å).", "The other values and the later notes are of the crystal, and not of that form.", "No lower state came from starting with parallel or opposed spins."]}, "run_times": {"relaxation_and_ground_state": ["The learned potential PET-MAD, first guess at the structure, which DFT may not use (12 atoms): 9 s on 4 vCPUs (Intel Xeon).", "r²SCAN single point, 18 runs (12 atoms): from 7 s (147 k-points, light settings) to 34 s (147 k-points, spin-polarised, light settings) on 4 vCPUs (Intel Xeon), summing to 6.2 min.", "r²SCAN single point, 4 runs (24 atoms, 72 k-points, spin-polarised, light settings): 12 to 25 s each on 16 vCPUs, summing to 68 s.", "r²SCAN relaxation, 4 runs (12 atoms): from 8 s (192 k-points, 8 steps) to 11 s (400 k-points, 5 steps) on 16 vCPUs, summing to 36 s.", "r²SCAN relaxation (12 atoms, 50 k-points, 4 steps): 13 s on 4 vCPUs (Intel Xeon).", "r²SCAN single point with band energies (12 atoms, 192 k-points, bands at 87 k-points): 15 s on 16 vCPUs (AMD EPYC).", "Together these used 58 vCPU-minutes."]}}